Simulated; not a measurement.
{"formula": "SrCaMgSi2O7", "space_group": "P2_1", "property": "relaxed structure and formation energy", "method": {"name": "r²SCAN", "program": "dft", "known_error": "On oxides and halides in our tests, it missed measured formation enthalpies by 0.07 eV per atom and volumes by 1% on average. Its competing phases and elements may have used one too. Put on one zero, their energies agreed within 0.13 meV per atom in nine of ten, but about one magnetic run in fifty ended in another state."}, "notes": ["A learned potential took the relaxation's first steps, and DFT finished it. No distortion of lower symmetry was looked for, except any that an order of spins or orbitals brings, so the crystal may be unstable against one.", "The hull is built from a list of measured and predicted phases of these elements, in the same method. Most of those were relaxed by a learned potential and then loosely by DFT, which in a few left the potential's cell as it was.", "A label such as Si1 counts that element's sites, in the structure's order.", "Our list of phases has no other structure of this formula, so none was compared.", "The relaxed crystal is itself among the listed phases, one from the Materials Project.", "The gap in r²SCAN is typically 20 to 30% too narrow, by our tests."], "values": {"formation_energy_eV_per_atom": -3.233, "energy_above_hull_meV_per_atom": 11, "cohesive_energy_eV_per_atom": 6.13, "band_gap_eV": 5.25, "gap_is_direct": false, "least_direct_gap_eV": 5.6, "density_g_per_cm3": 3.34, "volume_Å3_per_atom": 13.27, "magnetic_order": "none", "dimensions_of_bonding": 3, "is_polar": true, "nearest_neighbours_Å": {"Si–O": 1.6, "Mg–O": 1.93, "Ca–O": 2.39, "Sr–O": 2.54}, "neighbours": {"Sr": "8 O at 2.54 to 2.78 Å", "Ca": "8 O at 2.39 to 2.91 Å", "Mg": "4 O (3 at 1.93 and 1 at 1.94 Å) [MgO₄ tetrahedron, angles 106 to 114°]", "Si1 and Si2": "4 O at 1.60 to 1.67 Å [SiO₄ tetrahedron, angles 101 to 118°]", "O1": "1 Si at 1.60 Å, 2 Sr at 2.59 and 2.69 Å and 1 Ca at 2.67 Å", "O2": "1 Si at 1.60 Å, 2 Ca at 2.39 and 2.91 Å and 1 Sr at 2.74 Å", "O3": "1 Si at 1.62 Å, 1 Mg at 1.93 Å and 2 Ca at 2.39 and 2.78 Å", "O4 and O5": "1 Si at 1.63 Å, 1 Mg at 1.93 to 1.94 Å, 1 Sr at 2.57 to 2.78 Å and 1 Ca at 2.41 to 2.58 Å", "O6": "1 Si at 1.62 Å, 1 Mg at 1.93 Å and 2 Sr at 2.54 and 2.78 Å", "O7": "2 Si at 1.67 Å (140° apart), 1 Ca at 2.46 Å and 1 Sr at 2.58 Å"}, "shortest_distances_of_other_pairs_Å": {"Ca–Si": 2.99, "Mg–Si": 3.0, "Si–Si": 3.13, "Sr–Si": 3.17, "Sr–Ca": 3.76, "Ca–Mg": 3.79, "Sr–Mg": 3.85}, "lowest_mixture_of_other_formulas": [{"formula": "Sr2MgSi2O7", "space_group": "P-42_1m", "share_of_atoms": 0.5, "formation_energy_eV_per_atom": -3.246, "structure_is_from": "the Materials Project"}, {"formula": "CaMgSiO4", "space_group": "Pnma", "share_of_atoms": 0.292, "formation_energy_eV_per_atom": -3.217, "structure_is_from": "the Materials Project"}, {"formula": "CaSiO3", "space_group": "P-1", "share_of_atoms": 0.208, "formation_energy_eV_per_atom": -3.277, "structure_is_from": "the Materials Project"}], "energy_above_that_mixture_meV_per_atom": 11}, "structure": {"cell": {"a": 5.075, "b": 7.948, "c": 7.895, "beta": 91.08}, "sites": [["Sr", "2a", 0.0132, 0, 0.0874], ["Ca", "2a", -0.005, 0.6573, 0.4153], ["Mg", "2a", 0.4963, 0.8335, 0.7464], ["Si", "2a", 0.4296, 0.4766, 0.6015], ["Si", "2a", 0.4448, 0.1958, 0.8803], ["O", "2a", 0.2395, 0.696, 0.1216], ["O", "2a", 0.255, 0.9834, 0.3997], ["O", "2a", 0.2777, 0.4168, 0.429], ["O", "2a", 0.2941, 0.0247, 0.8207], ["O", "2a", 0.2835, 0.6486, 0.6606], ["O", "2a", 0.3112, 0.2546, 0.056], ["O", "2a", 0.3258, 0.3344, 0.7402]], "relaxed_in": "r²SCAN", "before_relaxation": {"source": "a calculated one from the Materials Project", "space_group": "P2_1", "cell": {"a": 5.128, "b": 8.028, "c": 8.015, "beta": 91.23}, "sites": [["Sr", "2a", 0.0103, 0, 0.0856], ["Ca", "2a", 0.0013, 0.6625, 0.4203], ["Mg", "2a", 0.4996, 0.8381, 0.7476], ["Si", "2a", 0.4341, 0.477, 0.6027], ["Si", "2a", 0.4411, 0.1975, 0.8819], ["O", "2a", 0.2436, 0.6977, 0.1176], ["O", "2a", 0.251, 0.9807, 0.3994], ["O", "2a", 0.2791, 0.4207, 0.4301], ["O", "2a", 0.2908, 0.0258, 0.8235], ["O", "2a", 0.2923, 0.6506, 0.6609], ["O", "2a", 0.3059, 0.2575, 0.0556], ["O", "2a", 0.325, 0.3347, 0.7394]]}}, "notes_on_the_results": {"notes": ["Through its 8 O, Sr shares a face with 1 Ca, edges with 2 Sr, 2 Ca and 3 Si, and corners with 4 Mg and 3 Si. Through its 8 O, Ca shares a face with 1 Sr, edges with 2 Sr, 2 Ca and 3 Si, and corners with 4 Mg and 3 Si. Through its 4 O, Mg shares corners with 4 Sr, 4 Ca and 4 Si. Through its 4 O, Si1 shares edges with 1 Sr and 2 Ca, and corners with 1 Sr, 2 Ca, 2 Mg and 1 Si (Si–O–Si 140°). Through its 4 O, Si2 shares edges with 2 Sr and 1 Ca, and corners with 2 Sr, 1 Ca, 2 Mg and 1 Si (Si–O–Si 140°).", "The formation energy is relative to fcc Sr (ferromagnetic in r²SCAN, unlike the real metal; the moments lower that metal by about 8 meV per Sr atom), fcc Ca, hcp Mg, diamond Si and O₂ molecules.", "No moments survive from a start with parallel spins.", "The band gap is indirect, from the zone-boundary point k = (0.5, 0, 0) to Γ. The least direct gap lies at Γ. Here k is in the reciprocal axes of the conventional cell."]}, "run_times": {"relaxation_and_ground_state": ["The learned potential PET-MAD, first guess at the structure, which DFT may not use (24 atoms): 16 s on 4 vCPUs (AMD EPYC).", "r²SCAN single point, 2 runs (24 atoms): 14 s (36 k-points, spin-polarised) and 16 s (128 k-points) on 16 vCPUs (AMD EPYC).", "r²SCAN relaxation (24 atoms, 36 k-points, 5 steps): 18 s on 16 vCPUs (AMD EPYC).", "r²SCAN single point with band energies, 2 runs (24 atoms, 36 k-points): 11 s (bands at 25 k-points) and 23 s (bands at 73 k-points) on 16 vCPUs (AMD EPYC).", "r²SCAN single point with band energies (24 atoms, 36 k-points, bands at 15 k-points): 31 s on 4 vCPUs (AMD EPYC).", "Together these used 25 vCPU-minutes."]}}